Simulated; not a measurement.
{"formula": "MnI2", "space_group": "P-3m1", "property": "the band gap as a Kohn–Sham gap plus an explicit derivative discontinuity", "method": {"name": "the GLLB-SC potential, starting from the crystal as relaxed in r²SCAN+U+rVV10 (U = 1.7 eV on Mn)", "program": "GPAW 26.7.0", "run_in": "GLLB-SC", "in_general": "Kuisma and colleagues' potential (2010) models exact exchange, and jumps when an electron is added. It runs self-consistently on the ground state's structure, in any antiferromagnetic order, without spin–orbit coupling. Against measured gaps (Tran and Blaha's list, 2017), at measured cells, ours err by 0.35 eV without bias for 29 common s–p semiconductors. They average 0.8 eV too high for 19 wide-gap insulators, and 0.9 too low for four copper(I) compounds. GPAW gives the levels and the discontinuity, and our own scripts find the band edges. Any check in JDFTx uses pseudopotentials from an atomic solver of our own, since it can't read GPAW's files.", "caveats": ["GLLB-SC is erratic for antiferromagnets. In our tests Fe₂O₃'s gap lay 2.8 eV over the measured one, and those of MnO, Cr₂O₃, CoO and NiO 0.3 to 1.3 under."]}, "notes": ["GLLB-SC is erratic for antiferromagnets. In our tests Fe₂O₃'s gap lay 2.8 eV over the measured one, and those of MnO, Cr₂O₃, CoO and NiO 0.3 to 1.3 under. Where a second program found a gap too, that differed from GPAW's by up to 0.9 eV."], "structure": {"cell": {"a": 4.144, "c": 6.843}, "sites": [["Mn", "1a", 0, 0, 0], ["I", "2d", "1/3", "2/3", 0.2438]], "relaxed_in": "r²SCAN+U+rVV10 (U = 1.7 eV on Mn)", "starting_structure": "a calculated one from the Materials Project"}, "values": {"band_gap_in_GLLB-SC_in_eV": 4.27, "excess_of_the_least_direct_gap_over_the_band_gap_in_GLLB-SC_in_eV": 0.24}, "notes_on_the_results": {"notes": ["Band gap in GLLB-SC, by GPAW, on the structure and in the magnetic order that r²SCAN+U+rVV10 gave: 4.27 eV, indirect. The least direct gap is 4.51 eV. That is in the zone of the magnetic cell, which is twice as large as the crystal's primitive cell and folds its bands.", "The Kohn–Sham levels lie 2.95 eV apart, and the derivative discontinuity raises the empty ones by 1.33 eV.", "Band gap in r²SCAN+U+rVV10 itself, by our DFT code in the ground state: 2.82 eV, indirect.", "Moments within atomic spheres in GLLB-SC: Mn 4.66 μB (r²SCAN+U+rVV10 has 4.63)."]}, "run_times": {"this_calculation": ["GPAW, GLLB-SC ground state and band-edge search (6 atoms, 72 k-points, spin-polarised): 2.9 min on 16 vCPUs (Intel Xeon)."]}}